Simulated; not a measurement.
{"formula": "Rb2(OH)Br", "space_group": "P2_1/m", "property": "point defect", "of": {"defect": "Ba on Rb's site", "site": ["Rb", "2e", 0.2175, 0.25, 0.9643]}, "method": {"name": "HSE06 supercell at one k-point, with the atoms held where r²SCAN+rVV10 left them after a search in PBEsol, and corrected for its size", "program": "VASP 6.6.1, with our DFT code for the band gap and the permittivities, and pydefect 0.10.1 for the correction"}, "notes": ["Charges from +1 to −1 were calculated, in a supercell of 50 atoms whose images lie 10.3 Å apart. There, at one mean-value k-point, away from Γ, VASP relaxed eleven defect structures with PBEsol, and then, with r²SCAN+rVV10, the best at each charge that the defect held. A relaxation stops, often at its first step in the second functional, once it is predicted to gain under 4 meV more in the first or 8 meV in the second, and that gain is counted. One that runs out of steps may have up to 50 meV left. The size correction (after Kumagai and Oba) uses a static permittivity of 4.9 to 6.2 by axis. Of two sites it is on the one that is lowest at a charge of +1, by 0.29 eV in PBEsol. Its other charges were started only there, and on another site its levels may differ.", "Only the nearest neighbours are listed, so longer bonds may be left out.", "The remaining notes are on the crystal's structure and ground state.", "The gap in r²SCAN+rVV10 is typically 20 to 30% too narrow, by our tests."], "caution": "Some of these results are doubtful; see the notes after them.", "structure": {"cell": {"a": 6.848, "b": 4.43, "c": 8.845, "beta": 108.38}, "sites": [["Rb", "2e", 0.207, 0.25, 0.3831], ["Rb", "2e", 0.2175, 0.25, 0.9643], ["O", "2e", 0.808, 0.25, 0.8291], ["H", "2e", 0.6595, 0.25, 0.7886], ["Br", "2e", 0.6764, 0.25, 0.3016]], "relaxed_in": "r²SCAN+rVV10", "starting_structure": "a calculated one from the Materials Project"}, "values": {"host_band_gap_eV": 5.05, "stable_charges": [1, 0], "transition_levels": [{"charges": "+1/0", "above_valence_band_eV": 4.87, "below_conduction_band_eV": 0.18, "kind": "shallow donor"}]}, "ground_state": {"method": "r²SCAN+rVV10", "program": "our DFT code", "energy_above_hull_meV_per_atom": 9, "magnetic_order": "none"}, "notes_on_the_results": {"notes": ["VASP then ran HSE06 on two of the defect's structures and on the perfect cell, with the atoms held. Those are the states that were stable in r²SCAN or might become so, and the hybrid hasn't tested any other charge. The valence-band top is the perfect cell's highest level, moved by r²SCAN's step from its k-point to the true top, and the gap of 5.0 eV is HSE06's by our DFT code.", "As the Fermi level rises through the gap, the defect's charge goes from +1 to 0. (+1/0) is shallow: no deeper state of its electron was found, and a hydrogen-like model with a calculated band mass of 0.4 free-electron masses binds it by roughly 0.18 eV. No negative state was found to be stable in the gap.", "Counting from the valence-band top, the study from r²SCAN+rVV10's energies, in the same gap, has (+1/0) shallow, about 0.18 eV from the conduction-band bottom by a hydrogen-like model.", "At a charge of +1, it has 3 O at 2.50 to 2.63 Å, 2 H at 2.94 Å and 3 Br at 3.37 to 3.44 Å, where Rb had 3 O at 2.68 to 2.91 Å, 2 H at 3.04 Å and 3 Br at 3.47 to 3.59 Å.", "In HSE06 some of the charge is in a band at a charge of 0, so that state is left out.", "At a charge of −1 the extra electrons spread widely from each of the search's usual starting structures that settled in PBEsol, whose conduction band lies too low. So four distorted starting structures were relaxed again at a k-point where that band lies 0.79 eV higher. None gave a settled structure with those electrons localised in the gap. A DX centre isn't ruled out.", "These further numbers aren't settled. A state at a charge of 0 isn't counted, since some of the charge is in a band. If it is counted, then by HSE06's own states, at +1 and 0, (+1/0) lies 0.09 eV inside the conduction band. The energy of so spread an electron depends on the cell. At its one k-point, the perfect crystal's lowest empty level lies 0.57 eV above the conduction-band bottom, and the electron gains up to 0.10 eV by exchange with itself.", "A shallow level's depth isn't the hybrid's own, since the model takes its mass and permittivity from the study in r²SCAN. HSE06 often makes so wide a gap too narrow, by a few tenths of an eV or, in the widest, by over 2 eV, so levels may lie further from one edge or both than is given, and one just inside the true gap may be missed."], "on_the_method": {"known_error": "Twenty donors' levels were 0.13 eV from measured ones on average, but the eight deeper than 0.1 eV were 0.3 off and the worst 1.2."}}, "run_times": {"this_property": ["Our DFT code, r²SCAN single point, 2 runs (10 atoms): 7 s (36 k-points) and 13 s (144 k-points) on 4 vCPUs (AMD EPYC).", "Our DFT code, r²SCAN single point with band energies (10 atoms, 36 k-points, bands at 96 k-points): 9 s on 16 vCPUs (AMD EPYC).", "Our DFT code, r²SCAN single point with band energies (10 atoms, 36 k-points, bands at 37 k-points): 7 s on 4 vCPUs (AMD EPYC).", "Our DFT code, HSE06 single point with band energies (10 atoms, 30 k-points, bands at 3 k-points): 73 s on 16 vCPUs (Intel Xeon).", "Our DFT code, r²SCAN single point with band energies (10 atoms, 80 k-points, bands at 4 k-points): 9 s on 4 vCPUs (Intel Xeon).", "Our DFT code, r²SCAN DFPT Γ-point phonons, permittivity and Born charges with their ground state (10 atoms, 36 k-points, further k-points of its own for the field's response): 23 s on 16 vCPUs (Intel Xeon).", "pydefect, finite-size charge corrections, 11 runs: 2 to 3 s each on 4 vCPUs (AMD EPYC), summing to 25 s.", "Its runs, timed or not, include those on the perfect crystal, and the semilocal search for the defect's structures."]}}